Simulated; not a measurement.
{"formula": "Ti3W(PO4)6", "space_group": "R3", "property": "point defect", "of": {"defect": "F on O's site", "site": ["O", "9b", 0.0159, 0.8235, 0.0522]}, "method": {"name": "r²SCAN supercell at one k-point, searched from several starting structures in PBEsol, corrected for its size, and set against HSE06's band edges", "program": "VASP 6.6.1, with our DFT code for the band edges and the permittivity, and pydefect 0.10.1 for the correction"}, "notes": ["Only the nearest neighbours are listed, so longer bonds may be left out. In such a compound of Ti and W, HSE06's gap may be too wide as well as too narrow, and the levels' depths err with it. The edges' error also passes into the formation energies of charged states, and of those with a shallow or localised carrier.", "The remaining notes are on the crystal's structure and ground state.", "The gap in r²SCAN is typically 20 to 30% too narrow, by our tests."], "caution": "Some of these results are doubtful; see the notes after them.", "structure": {"cell": {"a": 8.517, "c": 21.923}, "sites": [["Ti", "3a", 0, 0, 0], ["Ti", "3a", 0, 0, 0.2187], ["Ti", "3a", 0, 0, 0.5019], ["W", "3a", 0, 0, 0.7184], ["P", "9b", 0.0005, 0.7229, 0.1106], ["P", "9b", 0.0009, 0.2849, 0.6078], ["O", "9b", 0.0159, 0.8235, 0.0522], ["O", "9b", 0.0147, 0.8263, 0.7671], ["O", "9b", 0.0477, 0.2029, 0.5546], ["O", "9b", 0.0569, 0.2095, 0.267], ["O", "9b", 0.1528, 0.4776, 0.6178], ["O", "9b", 0.1607, 0.478, 0.3336], ["O", "9b", 0.1711, 0.7119, 0.1207], ["O", "9b", 0.1809, 0.7215, 0.8319]], "relaxed_in": "r²SCAN", "starting_structure": "a calculated one from the Materials Project"}, "values": {"host_band_gap_eV": 3.93, "stable_charges": [1, 0], "further_charges_may_be_stable": true, "transition_levels": [{"charges": "+1/0", "above_valence_band_eV": 2.83, "below_conduction_band_eV": 1.1, "kind": "electron localised at the defect"}], "formation_energy_with_fermi_level_at_valence_band_top_eV": {"+1": -2.07, "0": 0.76}, "formation_energy_with_fermi_level_in_mid_gap_eV": -0.1, "growth_for_these_energies": {"favours_the_defect": "most", "chemical_potentials_from_elements_at_0_K_eV": {"F": -2.67, "O": -1.49}, "in_equilibrium_with": ["solid WO₃ from the Materials Project", "solid TiP₂O₇ (structure by analogy)", "solid W₇O₁₇(PO₄)₂ from the Materials Project", "solid Ti(PO₄)F from the Materials Project"]}, "unpaired_electrons": {"+1": 0, "0": 1}, "capture_of_a_carrier": {"charge_before": 0, "captures": "hole", "zero_phonon_line_eV": 2.83, "relaxation_energy_eV": 0.8, "mean_phonon_energy_meV": 115, "huang_rhys_factor": 6.9, "classical_barrier_to_nonradiative_capture_eV": 1.3, "emission_peak_if_radiative_eV": 2.03, "emission_width_at_300_K_eV": 0.72}}, "ground_state": {"method": "r²SCAN", "program": "our DFT code", "energy_above_hull_meV_per_atom": 2, "magnetic_order": "none"}, "notes_on_the_results": {"notes": ["Charges from +1 to −1 were calculated, in a supercell of 102 atoms whose images lie 8.8 Å apart. There, at one mean-value k-point, away from Γ, VASP relaxed eleven defect structures with PBEsol, and then, with r²SCAN, the best at each charge that the defect held. A relaxation stops, often at its first step in the second functional, once it is predicted to gain under 4 meV more in the first or 8 meV in the second, and that gain is counted. One that runs out of steps may have up to 50 meV left. The size correction (after Kumagai and Oba) uses a static permittivity of 12.8 to 13.5 by axis. Of three sites it is on the one that is lowest at a charge of +1, by 0.03 and 0.11 eV in PBEsol. Its other charges were started only there, and on another site its levels may differ. Of the eight sites that O has, only three were calculated.", "Aligned by the mean electrostatic potential, HSE06's valence-band top lies 0.79 eV below r²SCAN's, and its conduction-band bottom 0.35 eV above r²SCAN's, whose gap is 2.79 eV with the supercell's settings. These values leave out spin–orbit coupling, which narrows the ground state's gap by 0.09 eV. Unless it is said below, a deep level stays put while those edges move, so its depth changes by that edge's shift.", "At the level (+1/0) the electron is localised on a single W (one with 6 O neighbours). Its energy is taken from the orbital that it fills, in the distorted cell with that orbital empty, since r²SCAN would spread it out, and moves with the conduction-band bottom from r²SCAN to HSE06. It isn't known whether the defect can turn negative, since no starting structure put a second electron into the first one's distortion.", "At a charge of +1, it has 1 P at 1.59 Å and 1 Ti at 2.27 Å, where O had 1 P at 1.51 Å and 1 Ti at 1.95 Å. At a charge of 0 the defect has the localised electron. 72% of its orbital is on one W. The W's 6 bonds to O, of 1.87 to 1.92 Å, lengthen by between 0.00 and 0.06 Å.", "These energies put the crystal 2 meV per atom above its competing phases of other formulas, which is within the functional's error, so it is taken as level with them, which narrows the chemical potentials' range or fixes them.", "At a charge of 0 the defect can capture a hole from the valence-band top, which frees 2.83 eV. The atoms then move, by 1.4 amu^½ Å in mass-weighted distance, and give 0.80 eV to phonons, so the emission peaks at 2.03 eV. Of that relaxation, 0.29 eV is the correction for the cell's size, mostly for the ions' polarisation beyond it. The motion and its forces are only those within the cell. By the forces that set off that motion, the phonons' mean energy is 115 meV, and so the Huang–Rhys factor is 6.9. That makes the band 0.71 eV wide at half its height in the cold, and 0.72 eV at 300 K. The two states' parabolas cross 1.3 eV up, which is the classical barrier to capture without light. Any error in HSE06's gap passes into these energies. Stiff modes rule the phonons' mean energy, so the Huang–Rhys factor is a lower bound. The hole is taken from its band's edge, though by this method it first traps itself in this crystal, by 0.74 eV, which would lower the zero-phonon line by as much. In our tests in GaN, this method's emission peaks were 0.15 to 0.9 eV too low.", "At a charge of −1 the extra electrons spread widely from each of the search's usual starting structures that settled in PBEsol, whose conduction band lies too low. A DX centre isn't ruled out.", "By this method an electron also traps itself in the perfect crystal, by 0.80 eV, so no more than the rest of its depth binds it to the defect.", "F₂ and O₂ are taken as no richer than at 1000 K and 1 bar, and all else is at 0 K. With the Fermi level less than 2.07 eV above the valence-band top its energy is below zero, so it would form until it had pushed the Fermi level back."], "on_the_method": {"known_error": "Twenty donors' levels were 0.15 eV from measured ones on average, but the seven deeper than 0.1 eV were 0.4 off and the worst 1.4; formation energies were 0.5 eV off for Schottky and Frenkel pairs, nearly all in halides, and a like calculation of neutral oxygen vacancies was 0.8 eV off."}}, "run_times": {"this_property": ["Our DFT code, r²SCAN single point (34 atoms, 3×3×3 k-mesh): 19 s on 4 vCPUs (AMD EPYC).", "Our DFT code, HSE06 single point with band energies (34 atoms, 3×3×3 k-mesh, bands at 3 k-points): 3.2 min on 16 vCPUs (AMD EPYC).", "Our DFT code, r²SCAN single point with band energies (34 atoms, 50 k-points, bands at 4 k-points): 11 s on 16 vCPUs (AMD EPYC).", "Our DFT code, r²SCAN DFPT Γ-point phonons, permittivity and Born charges with their ground state (34 atoms, 50 k-points, further k-points of its own for the field's response): 2.6 min on 16 vCPUs (AMD EPYC).", "pydefect, finite-size charge corrections, 14 runs: 1 to 6 s each on 4 vCPUs, summing to 40 s.", "Its runs, timed or not, include those on the perfect crystal, and any on an element, but not those behind its hull of competing phases."]}}